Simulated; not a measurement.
{"formula": "Sr2Zn3(PO4)2(TeO3)2", "space_group": "P2_1/c", "property": "Bader charges", "method": {"name": "r²SCAN, with Bader's analysis of the density", "program": "our DFT code", "known_error": "In our tests on over 100 crystals, our DFT code's and VASP's mean charges of an element differed by 0.01 e in the median, and by about 0.3 e at most, in perchlorates, where our DFT code's match a calculation with all the electrons."}, "notes": ["Sites are numbered by element in the order of the structure's list, and are given only where an element's atoms differ by 0.05 e or more.", "A Bader charge is not an oxidation state: in a salt it's usually smaller, and in an alloy it also counts how the atoms share the space.", "Our own script averages the atoms' charges, and gives any maximum of the density on a bond between two like atoms of a non-metal or metalloid to those atoms.", "The values leave out spin–orbit coupling.", "The remaining notes are on the crystal's structure and ground state.", "The gap in r²SCAN is typically 20 to 30% too narrow, by our tests."], "values": {"mean_charges_e": {"Sr": 1.69, "Zn": 1.39, "P": 3.86, "Te": 2.38, "O": -1.43}, "charges_of_unlike_sites_e": {"O1": -1.56, "O2": -1.54, "O3": -1.55, "O4": -1.59, "O5": -1.27, "O6": -1.24, "O7": -1.28}, "mean_basin_volumes_Å3": {"Sr": 17.0, "Zn": 10.0, "P": 2.8, "Te": 17.4, "O": 15.0}}, "structure": {"cell": {"a": 5.232, "b": 7.83, "c": 15.321, "beta": 90.85}, "sites": [["Sr", "4e", 0.4998, 0.0487, 0.7984], ["Zn", "2a", 0, 0, 0], ["Zn", "4e", 0.0111, 0.1128, 0.3827], ["P", "4e", 0.0476, 0.2389, 0.1932], ["Te", "4e", 0.4901, 0.2284, 0.5087], ["O", "4e", 0.1147, 0.1097, 0.1216], ["O", "4e", 0.1596, 0.0842, 0.67], ["O", "4e", 0.2035, 0.1844, 0.2767], ["O", "4e", 0.2381, 0.7426, 0.2888], ["O", "4e", 0.2482, 0.7357, 0.5735], ["O", "4e", 0.2921, 0.0486, 0.4595], ["O", "4e", 0.2937, 0.1031, 0.9467]], "relaxed_in": "r²SCAN", "starting_structure": "a measured one from the Crystallography Open Database"}, "ground_state": {"method": "r²SCAN", "program": "our DFT code", "energy_above_hull_meV_per_atom": 0, "magnetic_order": "none"}, "run_times": {"this_property": ["Our DFT code, r²SCAN single point with Bader charges (46 atoms, 64 k-points): 58 s on 16 vCPUs (AMD EPYC)."]}}